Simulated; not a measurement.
{"formula": "Pd4AgAu3", "space_group": "P2/m", "property": "Mössbauer parameters", "of": {"nucleus": "197Au"}, "method": {"name": "r²SCAN", "program": "dft", "known_error": "Those of linear gold(I) were 11 to 38% too small, and those of square-planar gold(III) up to 1.9 mm/s off, most of all where the measured one is near zero."}, "notes": ["Spin–orbit coupling is left out, which can move the gradients at and beside Au. In our tests it moved some heavy elements' by next to nothing, and Bi's in Bi₂Se₃ by over half."], "structure": {"cell": {"a": 5.671, "b": 2.838, "c": 8.499, "beta": 109.24}, "sites": [["Pd", "2m", 0.2567, 0, 0.498], ["Pd", "2n", 0.3789, 0.5, 0.253], ["Ag", "1a", 0, 0, 0], ["Au", "1d", 0.5, 0, 0], ["Au", "2n", 0.1188, 0.5, 0.7408]], "relaxed_in": "r²SCAN", "starting_structure": "a calculated one from the Alexandria database"}, "values": {"sites": {"Au1": {"isomer_shift_mm_per_s": null, "quadrupole_splitting_mm_per_s": 0.58, "Vzz_1e21_V_per_m2": 5.4, "asymmetry": 0.23, "Vzz_axis": "at 23° to its shortest bond (to Ag)"}, "Au2": {"isomer_shift_mm_per_s": null, "quadrupole_splitting_mm_per_s": 0.42, "Vzz_1e21_V_per_m2": 3.89, "asymmetry": 0.4, "Vzz_axis": "along c"}}}, "ground_state": {"method": "r²SCAN", "program": "dft", "energy_above_hull_meV_per_atom": 28, "magnetic_order": "none"}, "notes_on_the_results": {"notes": ["The parameters are for atoms at rest. Velocities are for the γ ray of 77.3 keV. The splitting has the sign of eQVzz, for the ground level's tabulated quadrupole moment Q of +547 mb (Stone, IAEA, INDC(NDS)-0833, 2021). A site's number counts its element's sites in the structure's order.", "At Au1 the isomer shift comes out as +0.11 mm/s.", "At Au2 the isomer shift comes out as +0.23 mm/s.", "By Löwdin's projections in the DFT code, Au1's d orbitals hold 9.75 electrons, and dxy + dx²−y² − (dxz + dyz)/2 − dz² is −0.02, with z along the axis of Vzz; Au2's d orbitals hold 9.75 electrons, and dxy + dx²−y² − (dxz + dyz)/2 − dz² is −0.01, with z along the axis of Vzz. These counts move charge from anions to cations, so they compare only between sites with like neighbours, and to about 0.03 electron. A positive imbalance makes Vzz more positive, but uneven p orbitals, which aren't counted, often outweigh it.", "The isomer shift is against a source in Pt, from the density at the nucleus by a straight line that is fitted to the measured shifts of 12 sites. It misses those by nearly a fifth of their range, so the shift isn't given as a value."]}, "run_times": {"this_property": ["r²SCAN single point with electric field gradients (8 atoms, 3,000 k-points): 73 s on 16 vCPUs (Intel Xeon).", "r²SCAN single point with electric field gradients on a coarser k-mesh as a check (8 atoms, 1,408 k-points): 35 s on 4 vCPUs (AMD EPYC).", "r²SCAN single point (8 atoms, 648 k-points): 15 s on 16 vCPUs (AMD EPYC).", "Together these used 26 vCPU-minutes."]}}